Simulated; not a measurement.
{"formula": "NiAu2GaO6", "space_group": "C2/c", "property": "lattice thermal conductivity", "of": {"temperature_K": 300}, "method": {"name": "the phonons' Boltzmann equation with three-phonon, four-phonon and isotope scattering but none by spins, and wave-like tunnelling between branches, on forces from r²SCAN+U", "program": "The DFT code, phono3py 4.13 and FourPhonon 1.3, with our own scripts for the force constants", "known_error": "In our test of r²SCAN near 300 K on 44 crystals that are bonded in three dimensions, it lay typically 13% above single crystals' measured values and 50% above polycrystals', and one in ten was off by a factor of 2. None of those was a metal or a magnet, or held hydrogen."}, "notes": ["The conductivity is a mean over directions, for the perfect lattice as it is at 0 K, whether or not that survives to this temperature.", "The force constants were fitted to the forces in 36 randomly displaced supercells, with Born charges found by perturbation theory with PBEsol+U, on the crystal as relaxed in that, with a U of 6.2 eV on Ni.", "The forces are those of the antiferromagnetic state that was calculated, at 0 K. Heat that the spins carry is left out, and so is their scattering of phonons. That scattering would lower the lattice's part, above all where the spins are disordered. In our test at 300 K, MnF₂, MnO and MnTe, and NiO and Fe₂O₃ with a U, came out at 0.7 to 1.4 times their measured conductivities, but Cr₂O₃ at 3.4 times.", "The strongest bonds set the cubic forces' share, which says little of a loosely held atom.", "The carriers' medians are weighted by the heat that each mode carries, and that of the free path needn't be the product of the other two. These medians follow whichever modes still carry the heat, so more scattering can raise them.", "The carriers' speed along a direction is only its part that way, and the figures that name no direction are of the mean.", "Branches are counted from the lowest at each wavevector.", "The phonons' mesh has 294 wavevectors, and a listed mode's share of the heat is that of all its equivalent wavevectors together. The modes nearest Γ also stand for the longer waves that the mesh misses, so their shares, and those of the lowest frequencies, depend on the mesh.", "Tunnelling between branches is in the conductivity, and is left out of the shares of the heat and of the medians.", "The crystal is taken as perfectly ordered, and any mixing of its elements on one kind of site, as in a solid solution, would usually lower the conductivity, and greatly if their masses differ widely.", "The heat capacity and the diffusivity too are the vibrations' alone.", "Wavevectors q are in the reciprocal axes of the conventional cell.", "The values leave out spin–orbit coupling.", "The remaining notes are on the crystal's structure and ground state.", "In our tests on oxides, the gap in r²SCAN with a U missed measured ones by 0.5 eV on average, and was about as often too wide as too narrow.", "r²SCAN+U can choose the wrong magnetic order, or give one to a crystal that really has none."], "structure": {"cell": {"a": 11.226, "b": 7.268, "c": 5.643, "beta": 102}, "sites": [["Ni", "4e", 0, 0.112, 0.25], ["Au", "8f", 0.2418, 0.3628, 0.2415], ["Ga", "4e", 0, 0.7031, 0.25], ["O", "8f", 0.0715, 0.2965, 0.0991], ["O", "8f", 0.0857, 0.0778, 0.6281], ["O", "8f", 0.169, 0.3843, 0.7152]], "relaxed_in": "r²SCAN+U (U = 2.4 eV on Ni)", "starting_structure": "a calculated one from the Alexandria database"}, "values": {"conductivity_W_per_m_K": 12, "conductivity_by_axis_W_per_m_K": {"a": 14, "b": 15, "c": 7.3}, "principal_conductivities_W_per_m_K": [7.1, 15, 15], "isotopically_pure_conductivity_W_per_m_K": 12, "conductivity_in_100_nm_grains_W_per_m_K": 6.8, "conductivity_by_axis_within_one_100_nm_grain_W_per_m_K": {"a": 7.2, "b": 8.7, "c": 4.4}, "frequency_below_which_heat_is_carried_in_100_nm_grains_cm-1": {"50%": 78, "90%": 165}, "percent_of_heat_by_the_lowest_three_branches_in_100_nm_grains": 62, "lattice_thermal_diffusivity_mm2_per_s": 4.5, "isochoric_heat_capacity_MJ_per_m3_K": 2.76, "heat_carriers": {"median_free_path_nm": 76, "median_speed_km_per_s": 2.9, "median_lifetime_ps": 22, "percent_of_heat_capacity_that_carries_half_the_heat": 0.87}, "heat_carriers_along_the_best_direction": {"median_speed_km_per_s": 2.2, "median_lifetime_ps": 20, "percent_of_heat_capacity_that_carries_half_the_heat": 0.64}, "heat_carriers_along_the_worst_direction": {"median_speed_km_per_s": 1.6, "median_lifetime_ps": 19, "percent_of_heat_capacity_that_carries_half_the_heat": 0.74}, "frequency_below_which_heat_is_carried_cm-1": {"50%": 62, "90%": 132}, "percent_of_heat_by_frequency_cm-1": {"0 to 40": 26, "40 to 60": 23, "60 to 80": 21, "80 to 100": 13, "100 to 120": 6, "120 to 140": 3, "140 to 160": 3, "160 to 180": 2, "over 180": 4}, "percent_of_heat_by_branch": {"1": 27, "2": 27, "3": 22, "4": 6, "5": 3, "6": 1, "7 to 60": 13}, "modes_that_carry_the_most_heat": [{"branch": 3, "at": "q = (0, 1/7, 1/7)", "equivalent_wavevectors": 4, "frequency_cm-1": 49, "speed_km_per_s": 5.0, "lifetime_ps": 43, "percent_of_heat": 3.3}, {"branch": 2, "at": "q = (0, 0, 1/7)", "equivalent_wavevectors": 2, "frequency_cm-1": 24, "speed_km_per_s": 3.6, "lifetime_ps": 120, "percent_of_heat": 3.1}, {"branch": 3, "at": "q = (0, 1/7, 0)", "equivalent_wavevectors": 2, "frequency_cm-1": 40, "speed_km_per_s": 6.0, "lifetime_ps": 62, "percent_of_heat": 2.9}, {"branch": 2, "at": "q = (0, 1/7, 0)", "equivalent_wavevectors": 2, "frequency_cm-1": 23, "speed_km_per_s": 3.5, "lifetime_ps": 170, "percent_of_heat": 2.8}, {"branch": 3, "at": "q = (1/3, 0, 0)", "equivalent_wavevectors": 2, "frequency_cm-1": 67, "speed_km_per_s": 6.2, "lifetime_ps": 30, "percent_of_heat": 2.6}, {"branch": 3, "at": "q = (1/3, 1/7, 0)", "equivalent_wavevectors": 4, "frequency_cm-1": 76, "speed_km_per_s": 5.7, "lifetime_ps": 22, "percent_of_heat": 2.5}, {"branch": 2, "at": "q = (1/3, 1/7, 0)", "equivalent_wavevectors": 4, "frequency_cm-1": 44, "speed_km_per_s": 3.6, "lifetime_ps": 54, "percent_of_heat": 2.4}, {"branch": 1, "at": "q = (1/3, 1/7, −1/7)", "equivalent_wavevectors": 4, "frequency_cm-1": 37, "speed_km_per_s": 3.3, "lifetime_ps": 61, "percent_of_heat": 2.2}], "heat_capacity_weighted_anharmonic_linewidth_percent_of_frequency": 1.5, "cubic_forces_at_classical_thermal_displacements_percent_of_harmonic": 13, "four_phonon_percent_of_heat_carrying_phonons_scattering": 4, "tunnelling_percent_of_conductivity": 2}, "ground_state": {"method": "r²SCAN+U", "program": "dft", "energy_above_hull_meV_per_atom": 113, "magnetic_order": "antiferromagnetic"}, "notes_on_the_results": {"notes": ["The direction of the lowest principal value lies 8° from c.", "The conductivity would be 4% higher without four-phonon scattering, and unchanged in the relaxation-time approximation.", "Our own correction for the longest sound waves, which phono3py's mesh samples poorly, gives 15% of the conductivity.", "The grains' walls are taken to scatter every phonon. The conductivity in grains includes 0.31 W/(m K) of tunnelling, which was calculated again with the walls' scattering added to the modes' widths. The values by axis within one grain include tunnelling.", "By the fitted force constants, the lowest optical mode at Γ is 79 cm⁻¹, moving the atoms mostly along b, with 81% of its kinetic energy on Au and 13% on O; and the lowest mode of the waves that double the cell, at q = (1/2, 1/2, 0), is 53 cm⁻¹, moving the atoms mostly along c, with 51% of its kinetic energy on Au, 20% on O, 15% on Ga and 14% on Ni. A mode can be low because its atoms are heavy, so these shares needn't show which atom is held most loosely.", "A separate calculation of its harmonic spectrum, by frozen waves, found no imaginary mode at its own wavevectors."]}, "run_times": {"this_property": ["Drawing of randomly displaced supercells: 5 s on 4 vCPUs (AMD EPYC).", "r²SCAN+U single point, 40 runs (spin-polarised): from 99 s (120 atoms, 6 k-points) to 11 min (200 atoms, 8 k-points) on 16 vCPUs (Intel Xeon), summing to 3.2 h.", "PBEsol+U single point, 4 runs (40 atoms, spin-polarised): from 15 s (24 k-points) to 70 s (105 k-points) on 16 vCPUs (Intel Xeon), summing to 2.5 min.", "PBEsol+U search for the lowest filling of the orbitals (40 atoms, 6 k-points, spin-polarised, light settings): 42 s on 4 vCPUs (Intel Xeon).", "PBEsol+U relaxation (40 atoms, 40 k-points, spin-polarised, 6 steps): 63 s on 16 vCPUs (Intel Xeon).", "PBEsol+U single point with band energies, 3 runs (40 atoms, 105 k-points, spin-polarised): from 70 s (bands at 11 k-points) to 2.1 min (bands at 87 k-points) on 16 vCPUs (Intel Xeon), summing to 4.5 min.", "PBEsol+U DFPT permittivity and Born charges with their ground state (40 atoms, 105 k-points, further k-points of its own for the field's response, spin-polarised): 16 min on 16 vCPUs (Intel Xeon).", "phono3py and FourPhonon, phonon Boltzmann transport with three-phonon scattering and randomly sampled four-phonon processes, after a fit of force constants to given forces (20 atoms, 294 three-phonon q-points): 5.6 min on 16 vCPUs (AMD EPYC).", "Together these used 59 vCPU-hours."]}}